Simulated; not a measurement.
{"formula": "Cs2KSn2Cl7", "space_group": "I4/mmm", "property": "Mössbauer parameters", "of": {"nucleus": "119Sn"}, "method": {"name": "r²SCAN+rVV10", "program": "dft", "known_error": "In our tests its isomer shifts missed 27 measured ones by 0.12 mm/s on average, and its splittings were typically a quarter off, and too large for tin(II)."}, "notes": ["The parameters are for atoms at rest. Velocities are for the γ ray of 23.87 keV. The splitting has the sign of eQVzz, for the excited level's tabulated quadrupole moment Q of −132 mb (Stone, IAEA, INDC(NDS)-0833, 2021).", "The isomer shift is against CaSnO₃ or SnO₂, from the density at the nucleus by a straight line that is fitted to the measured shifts of 27 sites. How well it ranks similar crystals hasn't been tested.", "Spin–orbit coupling is left out, which can move the gradients at and beside Sn. In our tests it moved some heavy elements' by next to nothing, and Bi's in Bi₂Se₃ by over half.", "The remaining notes are on the crystal's structure and ground state.", "The gap of a halide in r²SCAN+rVV10 is typically 25 to 35% too narrow, by our tests.", "With spin–orbit coupling a gap in r²SCAN+rVV10 is usually too narrow, so it needn't be nearer the real one than the gap without."], "values": {"sites": {"Sn": {"isomer_shift_mm_per_s": 4.23, "quadrupole_splitting_mm_per_s": 0.06, "Vzz_1e21_V_per_m2": -0.74, "asymmetry": 0, "Vzz_axis": "along c (towards a neighbouring Cl)"}}}, "structure": {"cell": {"a": 5.484, "c": 27.827}, "sites": [["Cs", "4e", 0, 0, 0.1792], ["K", "2a", 0, 0, 0], ["Sn", "4e", 0, 0, 0.4013], ["Cl", "2b", 0, 0, 0.5], ["Cl", "4e", 0, 0, 0.3006], ["Cl", "8g", 0, 0.5, 0.0906]], "relaxed_in": "r²SCAN+rVV10", "starting_structure": "a calculated one from the Alexandria database"}, "ground_state": {"method": "r²SCAN+rVV10", "program": "dft", "energy_above_hull_meV_per_atom": 73, "magnetic_order": "none"}, "notes_on_the_results": {"notes": ["By Löwdin's projections, Sn's valence shell holds 1.90 s and 1.42 p electrons, of which the p orbital along the axis of Vzz holds 0.48 electrons, and the two across it 0.47 each on average. These counts move charge from anions to cations, so they compare only between sites with like neighbours, and to about 0.03 electron. In our tests an imbalance of under 0.2 electron followed the gradient poorly. In a few test crystals an s electron was worth about +3.6 mm/s of shift, and a p electron −0.4."]}, "run_times": {"this_property": ["r²SCAN+rVV10 single point with electric field gradients (12 atoms, 100 k-points): 9 s on 4 vCPUs (AMD EPYC).", "r²SCAN+rVV10 single point (12 atoms, 100 k-points): 12 s on 4 vCPUs (AMD EPYC).", "Together these used 84 vCPU-seconds."]}}